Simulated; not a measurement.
{"formula": "ScHf2Ga9", "space_group": "P4/mmm", "property": "relaxed structure and formation energy", "method": {"name": "r²SCAN", "program": "dft", "known_error": "On alloys and other crystals with few anions or none in our tests, it missed measured formation enthalpies by 0.05 eV per atom and volumes by 1.5% on average. Its competing phases and elements may have used any of our builds. Put on one zero, their energies agreed within 0.13 meV per atom in nine of ten, but about one magnetic run in fifty ended in another state."}, "notes": ["A learned potential took the relaxation's first steps, and DFT finished it. No distortion of lower symmetry was looked for, except any that an order of spins or orbitals brings, so the crystal may be unstable against one.", "The values with spin–orbit coupling rest on a further run, with no atom moved. All the others leave it out.", "The hull is built from a list of measured and predicted phases of these elements, in the same method. Most of those were relaxed by a learned potential and then loosely by DFT, which in a few left the potential's cell as it was.", "In our tests the cohesive energies of 22 transition metals missed by 0.4 eV per atom on average, and a compound carries its elements' errors in proportion.", "The states at the Fermi level are averaged over about 0.1 eV.", "A label such as Ga1 counts that element's sites, in the structure's order.", "The formation energy is relative to hcp Sc (ferromagnetic in r²SCAN, unlike the real metal; the moments lower that metal by about 40 meV per Sc atom), hcp Hf and α-Ga.", "Our list of phases has no other structure of this formula, so none was compared."], "values": {"formation_energy_eV_per_atom": -0.422, "energy_above_hull_meV_per_atom": 24, "cohesive_energy_eV_per_atom": 3.95, "band_gap_eV": 0.0, "states_at_fermi_level_per_eV_per_atom": 0.29, "unenhanced_sommerfeld_coefficient_mJ_per_K2_per_mol_of_atoms": 0.67, "density_g_per_cm3": 8.49, "volume_Å3_per_atom": 16.78, "magnetic_order": "none", "formation_energy_with_spin_orbit_eV_per_atom": -0.42, "band_gap_with_spin_orbit_eV": 0.0, "states_at_fermi_level_with_spin_orbit_per_eV_per_atom": 0.29, "dimensions_of_bonding": 3, "is_polar": false, "nearest_neighbours_Å": {"Ga–Ga": 2.87, "Hf–Ga": 2.87, "Sc–Ga": 2.87}, "neighbours": {"Sc": "12 Ga at 2.87 Å [cuboctahedron]", "Hf": "12 Ga (8 at 2.87 and 4 at 2.89 Å) [cuboctahedron]", "Ga1": "8 Ga at 2.87 Å and 4 Sc at 2.87 Å [cuboctahedron]", "Ga2": "4 Hf at 2.87 Å and 8 Ga (4 at 2.87 and 4 at 2.88 Å) [cuboctahedron]", "Ga3": "4 Hf at 2.87 Å and 8 Ga at 2.88 Å [cuboctahedron]", "Ga4": "2 Sc at 2.87 Å, 8 Ga (6 at 2.87 and 2 at 2.88 Å) and 2 Hf at 2.89 Å [cuboctahedron]"}, "lowest_mixture_of_other_formulas": [{"formula": "HfGa3", "space_group": "I4/mmm", "share_of_atoms": 0.667, "formation_energy_eV_per_atom": -0.412, "structure_is_from": "the Materials Project"}, {"formula": "ScGa3", "space_group": "Pm-3m", "share_of_atoms": 0.333, "formation_energy_eV_per_atom": -0.513, "structure_is_from": "the Materials Project"}], "energy_above_that_mixture_meV_per_atom": 24}, "structure": {"cell": {"a": 4.063, "c": 12.201}, "sites": [["Sc", "1a", 0, 0, 0], ["Hf", "2g", 0, 0, 0.3342], ["Ga", "1c", 0.5, 0.5, 0], ["Ga", "2e", 0, 0.5, 0.5], ["Ga", "2h", 0.5, 0.5, 0.3326], ["Ga", "4i", 0, 0.5, 0.1658]], "relaxed_in": "r²SCAN", "before_relaxation": {"source": "a calculated one from the Alexandria database", "space_group": "P4/mmm", "cell": {"a": 4.108, "c": 12.324}, "sites": [["Sc", "1a", 0, 0, 0], ["Hf", "2g", 0, 0, 0.3339], ["Ga", "1c", 0.5, 0.5, 0], ["Ga", "2e", 0, 0.5, 0.5], ["Ga", "2h", 0.5, 0.5, 0.3334], ["Ga", "4i", 0, 0.5, 0.167]]}}, "notes_on_the_results": {"notes": ["No lower state came from starting with parallel or opposed spins."]}, "run_times": {"relaxation_and_ground_state": ["The learned potential PET-MAD, first guess at the structure, which DFT may not use (12 atoms): 11 s on 4 vCPUs (AMD EPYC).", "r²SCAN single point, 6 runs (12 atoms): from 11 s (144 k-points, light settings) to 26 s (144 k-points, spin-polarised, light settings) on 4 vCPUs (AMD EPYC), summing to 1.8 min.", "r²SCAN single point, 4 runs (24 atoms, 72 k-points, spin-polarised, light settings): 13 to 19 s each on 16 vCPUs (AMD EPYC), summing to 62 s.", "r²SCAN relaxation (12 atoms, 243 k-points, 5 steps): 11 s on 16 vCPUs (AMD EPYC).", "r²SCAN single point with band energies (12 atoms, 256 k-points, bands at 130 k-points): 18 s on 16 vCPUs (AMD EPYC).", "r²SCAN single point with density of states (12 atoms, 147 k-points, 1,176-point k-mesh for the density of states): 11 s on 16 vCPUs (AMD EPYC).", "r²SCAN+SOC single point with density of states (12 atoms, 147 k-points, 1,176-point k-mesh for the density of states): 40 s on 16 vCPUs (AMD EPYC).", "Together these used 46 vCPU-minutes."]}}